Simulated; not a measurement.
{"film": "amorphous In–Ga oxide (In:Ga = 1:2)", "defect": "an oxygen vacancy", "method": "Plane-wave PAW DFT in VASP 6.6.1, with the potentials In_d, Ga_d_GW, Zn, O and H, at 450 eV, in a periodic amorphous cell of about 72 metal atoms, made self-consistent at the one k-point (¼, ¼, ¼). Each run begins with a rough one in PBEsol, which in a charged cell gives a BRMIX warning, as it starts from neutral atoms. Every run is a single point at a structure that r²SCAN relaxed in our DFT code, in a cell that a learned potential had quenched. A defect's structure is a minimum from a search about one site. It needn't be the lowest there, nor its charge the stable one. The cell has one defect for about 100 O, and a uniform background cancels any charge. Its O are matched to the perfect film's by the least movement, which also names any vacant site, and a distance from the defect is from the nearest of that site and its H. r²SCAN and LAK are meta-GGAs, and HSE06 is a screened hybrid. A quadrupole coupling, as NMR sees it, is C_Q = eQV_zz/h, where V_zz is the largest principal value in size of the electric field gradient at the nucleus, with the atoms at rest and no spin. η is that tensor's asymmetry, from 0 to 1, and near 1 the sign of C_Q means little. Q is 2.85783 for ²H, −25.58 for ¹⁷O, 772 for ¹¹⁵In, 107 for ⁷¹Ga and 122 for ⁶⁷Zn, in mb (Pyykkö, Mol. Phys. 116, 1328, 2018), the last good to 8%. The cores are frozen, so their polarisation is left out. The atoms described are any H, any hydroxyl's O, the nearest metal to any H on metal and, where electrons are trapped, the nearby metal or pair of metals whose spheres gain most s electrons in r²SCAN. Beside an H, those must also match the metals that hold the electrons in our DFT code. If that leaves no O or no metal, the most changed one is added, which is that within 4 Å whose 1s level the defect moves most, up or down. In, Ga and Zn count as bonded to O within 2.65, 2.35 and 2.5 Å, and to H within 2.45, 2.2 and 2.25, and H to O within 1.3.", "film's_making": "The film is modelled by 8 cubic, periodic and stoichiometric cells of 180 atoms, with no surface and no hydrogen of their own. A learned potential cooled each from a melt, at 10 K/ps from 1,900 to 700 K, at no pressure. r²SCAN relaxed the cells to zero pressure, though a cube keeps a shear stress of about 1 GPa, and aged them: it put a vacancy (neutral, and +2) or a proton at each O, or a hydride beside each metal atom, relaxed, undid that and relaxed again, and kept any form that was over 0.04 eV lower with no O–O or metal–metal bond. A wider search can still find lower ones. A sputtered or ALD film isn't made so, and its structure may differ.", "known_errors": "Against PySCF's r²SCAN with all electrons in 11 small molecules, the gradients at In, Ga and Zn were on average 10 to 12% too small with the usual potentials, and 2 to 4% with semicore ones, which free the next s and p shells. With either they were about 4% too small at O, and 3% too large at H. In four cells of amorphous InGaZnO₄, semicore potentials raised In's by 10%, Ga's by 9% and Zn's by 4%. No value here is corrected for that. In five defects' cells with the usual potentials, a cutoff of 600 eV or four k-points moved an element's in r²SCAN by under 1% on average. No larger cell was tried, and no second code has repeated a film.", "lab_check": "Against seven measured couplings of Zn, Ga and O in crystalline oxides and hydroxides, r²SCAN's median miss was 20%, which misses our bar of 15%, LAK's 20% and HSE06's 18%. r²SCAN's were 20 to 26% too small at three Ga, 43% at the one Zn, and up to 17% too large at three O. With semicore potentials, which we tried afterwards, its median miss was 18%. We found none at In or H, or in a film.", "series": "Quadrupole couplings: oxygen vacancies in amorphous In–Ga oxide (In:Ga = 1:2)", "cell": {"name": "cell 7, site 89", "atoms_with_no_defect": "In24 Ga48 O108", "side_Å": 13.11, "film's_density_g/cm³": 5.82}, "charge": "+2", "metals_about_the_vacant_site_in_the_perfect_film": "Ga3", "atoms_within_4_Å_of_the_defect_or_described_below,_by_their_numbers_in_this_cell,_xyz_in_Å": "the vacant site: 0.00 0.00 0.00; Ga 70: 1.78 -0.19 -0.84; O 114: -1.91 -0.73 0.40; Ga 41: -1.65 1.09 0.79; O 131: 1.96 0.44 0.96; Ga 44: -1.08 -1.67 -1.04; O 73: 0.52 -1.23 -1.92; O 162: -0.56 1.25 2.21; O 125: -1.79 1.94 -0.87; O 119: 1.67 1.29 -1.83; O 108: -0.15 -2.02 2.42; In 23: 0.77 -0.32 3.12; O 143: -2.04 -0.78 -2.44; O 76: -0.59 -3.28 -0.34; O 100: 2.78 -1.77 -0.97; Ga 65: -2.82 1.01 -2.15; Ga 37: 2.35 2.26 1.82; Ga 27: -3.14 -1.49 1.63; O 173: 0.15 3.80 -0.90; O 139: -3.29 1.72 1.34", "about_this_form": ["The film doesn't go back once this defect is undone, so its changes include a lasting rearrangement."], "nuclei": [{"nucleus": "¹⁷O of atom 114", "is": "the most changed O within 4 Å", "neighbours_(and_how_many_O_each_metal_has)": "Ga at 1.88 Å (4 O), Ga at 1.90 Å (4 O), Ga at 1.91 Å (4 O)", "from_the_defect_Å": 2.08, "in_the_perfect_film": "Ga at 1.84 Å (4 O), Ga at 1.89 Å (5 O), Ga at 2.11 Å (5 O)", "moved_from_there_Å": 0.49, "in_the_perfect_film_in_r²SCAN": {"C_Q_MHz": 4.5, "η": 0.64}, "C_Q_MHz": {"r²SCAN": 6.89, "LAK": 6.56, "HSE06": 7.06}, "η": {"r²SCAN": 0.26, "LAK": 0.27, "HSE06": 0.25}}, {"nucleus": "⁷¹Ga of atom 44", "is": "the most changed metal within 4 Å", "neighbours": "O at 1.82, 1.88, 1.91 and 1.92 Å; nearest metal Ga at 2.99 Å", "from_the_defect_Å": 2.25, "in_the_perfect_film": "O at 1.84, 1.85, 1.91, 2.03 and 2.11 Å; nearest metal Ga at 2.87 Å", "moved_from_there_Å": 0.5, "in_the_perfect_film_in_r²SCAN": {"C_Q_MHz": 14.9, "η": 0.34}, "C_Q_MHz": {"r²SCAN": 33.4, "LAK": 33.4, "HSE06": 34.1}, "η": {"r²SCAN": 0.55, "LAK": 0.56, "HSE06": 0.57}}], "other_atoms_within_4_Å": {"columns": "the atom (and its neighbours), its distance from the defect in Å, C_Q in MHz in the perfect film in r²SCAN, the same here in r²SCAN, LAK and HSE06, and η here in r²SCAN", "rows": ["Ga 70 (4 O) 1.98 12.4 33.3 33.5 34.6 0.84", "Ga 41 (4 O, was 5 O) 2.13 12.5 -19.2 -19.3 -20.1 0.51", "O 131 (In2Ga2, was InGa2) 2.23 4.49 -3.77 -3.65 -3.85 0.56", "O 73 (InGa3, was InGa2) 2.34 -3.65 4.09 3.87 4.21 0.60", "O 162 (InGa2) 2.60 5.45 5.47 5.16 5.65 0.82", "O 125 (Ga3) 2.78 6.66 6.76 6.41 6.90 0.05", "O 119 (InGa2) 2.79 4.76 4.45 4.11 4.62 0.51", "O 108 (In3) 3.15 5.62 5.43 5.13 5.61 0.81", "In 23 (6 O, was 5 O) 3.23 -288 -302 -300 -317 0.97", "O 143 (In2Ga2) 3.27 3.23 -3.35 -3.29 -3.37 0.61", "O 76 (InGa2) 3.35 4.04 4.57 4.30 4.77 0.59", "O 100 (Ga3, was InGa2) 3.43 -4.12 4.64 4.34 4.85 0.60", "Ga 65 (4 O) 3.69 -14.8 -20.9 -20.8 -21.8 0.38", "Ga 37 (5 O, was 4 O) 3.73 -23.3 23.3 23.4 23.9 0.71", "Ga 27 (4 O) 3.83 15.5 -15.5 -15.5 -16.0 0.65", "O 173 (InGa2) 3.91 4.29 5.35 5.01 5.51 0.10", "O 139 (Ga3) 3.94 5.25 5.14 4.83 5.32 0.38"]}, "run_times": ["r²SCAN ground state, with core levels and field gradients, in VASP, 2 runs (179 to 180 atoms): 566 to 931 s each on 16 vCPUs (AMD EPYC, Intel Xeon).", "LAK ground state, with core levels and field gradients, in VASP (179 atoms): 840 s on 16 vCPUs (Intel Xeon).", "HSE06 ground state, with core levels and field gradients, in VASP (179 atoms): 3,676 s on 16 vCPUs (AMD EPYC)."]}